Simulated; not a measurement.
{"formula": "CmCl3", "space_group": "P6_3/m", "property": "electric field gradients and quadrupole couplings", "method": {"name": "r²SCAN", "program": "dft", "known_error": "In our tests on 74 crystals, none a known magnet or with a U, 83 quadrupole couplings lay typically 10% from the measured ones, but small ones can be far off, and in four salts with nearly degenerate d orbitals Fe's Mössbauer splittings were mostly 1.6 to 3 times too large."}, "notes": ["The gradients are for atoms at rest. Vzz is the tensor's principal value of largest size. A coupling is the size of eQVzz/h, for the isotope's tabulated quadrupole moment Q (Stone, IAEA, INDC(NDS)-0833, 2021).", "Spin–orbit coupling is left out, which can move the gradients at and beside Cm. In our tests it moved some heavy elements' by next to nothing, and Bi's in Bi₂Se₃ by over half.", "The gradients are those of the magnetic state, whose order, uneven filling of the orbitals or slight distortion can give a site a gradient or an asymmetry that the structure's symmetry forbids. Where it makes a site's atoms differ, the largest is given. An NQR line leaves out the hyperfine field of that order, which would split it.", "The remaining notes are on the crystal's structure and ground state.", "Nearly all the compounds of Cm from which the hull is built are copies of like elements' compounds, so a missing competing phase is likelier than usual.", "The gap of a halide in r²SCAN is typically 25 to 35% too narrow, by our tests.", "With spin–orbit coupling a gap in r²SCAN is usually too narrow, so it needn't be nearer the real one than the gap without.", "r²SCAN can choose the wrong magnetic order, or give one to a crystal that really has none."], "structure": {"cell": {"a": 7.446, "c": 4.196}, "sites": [["Cm", "2c", "1/3", "2/3", 0.25], ["Cl", "6h", 0.3902, 0.0869, 0.25]], "relaxed_in": "r²SCAN", "starting_structure": "a measured one from the Crystallography Open Database"}, "values": {"sites": {"Cm": {"Vzz_1e21_V_per_m2": null}, "Cl": {"Vzz_1e21_V_per_m2": -5.18, "asymmetry": 0.44, "Vzz_axis": "at right angles to c", "isotope": "35Cl", "quadrupole_coupling_size_MHz": 10.2, "highest_NQR_line_MHz": 5.28}}}, "ground_state": {"method": "r²SCAN", "program": "dft", "energy_above_hull_meV_per_atom": 0, "magnetic_order": "antiferromagnetic"}, "notes_on_the_results": {"notes": ["In 10²¹ V/m², Vzz comes out as −11.8 (asymmetry 0.00) at Cm. That isn't given as a value, since the f shell may be partly filled, and this calculation can't be relied on for which of its orbitals are filled.", "By Löwdin's projections, Cl's p orbital along the axis of Vzz holds 1.86 electrons, and the two across it 1.77 each on average. These counts move charge from anions to cations, so they compare only between sites with like neighbours, and to about 0.03 electron. In our tests an imbalance of under 0.2 electron followed the gradient poorly."]}, "run_times": {"this_property": ["r²SCAN single point with electric field gradients (16 atoms, 5×5×5 k-mesh, spin-polarised): 11 s on 16 vCPUs (AMD EPYC).", "r²SCAN single point (16 atoms, 5×5×5 k-mesh, spin-polarised): 22 s on 16 vCPUs (AMD EPYC).", "Together these used 8.8 vCPU-minutes."]}}